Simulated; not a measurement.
{"formula": "ZrI3", "space_group": "P6_3/mcm", "property": "electron–phonon coupling and superconductivity", "method": {"name": "Harmonic phonons and their coupling to the electrons by linear response in PBEsol, with spin–orbit coupling, and then the isotropic Eliashberg equations, with an assumed μ* of 0.13, the conventional value (arXiv:cond-mat/9604124), which we take at the phonons' root mean square energy", "program": "dft", "known_error": "In our tests on 11 heavy superconductors it gave 0.4 to 3.4 times the measured transition temperatures, and typically 0.8 times, but no crystal in those tests has separate chains or molecules."}, "notes": ["The mesh of phonons stands for a supercell 13 Å wide. The electrons' smearing of 0.4 eV, with which the phonons were calculated, can hide a weak charge-density wave. For the sums over the Fermi surface, the phonons and their coupling were interpolated onto a much denser mesh.", "Our own script gets the gap at 0 K, which is Δ and not 2Δ, from the isotropic transition by Mitrović's fit, the coherence length from that gap, and the penetration depth from λ and the plasma energy, as means over directions for a crystal without defects.", "It's in PBEsol since we don't run r²SCAN's linear response with spin–orbit coupling."], "caution": "Some of these results are doubtful; see the notes after them.", "values": {"electron_phonon_coupling_lambda": 0.45, "lambda_by_the_element_that_moves": {"Zr": 0.07, "I": 0.37}, "three_lowest_branches_share_of_lambda_percent": 16, "most_strongly_coupled_share_of_the_zone_that_gives_half_of_lambda_percent": 36, "superconducting_temperature_K": 0.26, "superconducting_temperature_at_other_mu_star_K": {"0.10": 0.5, "0.16": 0.11}, "superconducting_temperature_anisotropic_K": 1.2, "superconducting_temperature_by_mcmillans_formula_K": 0.3, "superconducting_temperature_by_allen_and_dynes_formula_K": 0.3, "superconducting_gap_meV": 0.039, "gap_spread_percent": 200, "london_penetration_depth_nm": 110, "coherence_length_nm": 1400, "sommerfeld_coefficient_with_phonon_enhancement_mJ_per_K2_per_mol_of_formula_units": 7.0, "states_of_both_spins_at_fermi_level_per_eV_per_atom": 0.51, "plasma_energy_eV": 2.2, "root_mean_square_fermi_speed_1e6_m_per_s": 0.37, "coupling_weighted_logarithmic_mean_phonon_energy_meV": 6.7, "coupling_weighted_root_mean_square_phonon_energy_meV": 8.9, "lambda_times_mean_square_phonon_energy_meV2": 35, "phonon_energy_below_which_half_of_lambda_lies_meV": 6.6, "highest_phonon_energy_meV": 26}, "structure": {"cell": {"a": 7.32, "c": 6.521}, "sites": [["Zr", "2b", 0, 0, 0], ["I", "6g", 0.3295, 0, 0.25]], "relaxed_in": "r²SCAN+rVV10", "starting_structure": "a calculated one from the Materials Project"}, "ground_state": {"method": "r²SCAN+rVV10", "program": "dft", "energy_above_hull_meV_per_atom": 0, "magnetic_order": "none"}, "notes_on_the_results": {"notes": ["A separate calculation in r²SCAN, without spin–orbit coupling, found an imaginary harmonic phonon, of 19.1i meV. So the crystal may distort, or its softest phonons may depend much on the method or the meshes, and these values may be well off.", "The values aren't for the structure given, but for the one to which it relaxes again in PBEsol without dispersion forces or spin–orbit coupling, where its volume is 1.0% smaller.", "The anisotropic transition temperature is from equations that let the gap vary over the Fermi surface, and follow the density of states away from the Fermi level. At a quarter of that temperature, the middle 90% of the states at the Fermi level have gaps of 0.05 to 0.23 meV, a spread of 196% of their mean. Those gaps fall into two groups, with about 80% of the states near 0.06 and the rest near 0.22 meV.", "The isotropic gap and coherence length may be far off in a crystal with two groups of gaps.", "With an eighth of the points on the mesh for the Fermi surface, λ comes out 1% lower, and the transition within 0.1 K. The full mesh's density of states is within 3% of the converged one. The phonons' own mesh wasn't refined.", "PBEsol has no long-range dispersion forces between its chains, so their spacing, the softest phonons and the conduction between them may be off. Metallic chains are also prone to a Peierls distortion, which the smearing can hide, and which may open a gap.", "The anisotropic transition temperature is over three times the isotropic one. It and the gaps' spread may rest on the coupling between a few states, which the mesh may not resolve."]}, "run_times": {"this_property": ["PBEsol single point (8 atoms, 4×4×4 k-mesh): 6 s on 4 vCPUs (AMD EPYC).", "PBEsol relaxation (8 atoms, 150 k-points, 5 steps): 14 s on 4 vCPUs (AMD EPYC).", "PBEsol relaxation (8 atoms, 392 k-points, 5 steps): 11 s on 16 vCPUs (AMD EPYC).", "PBEsol+SOC DFPT electron–phonon coupling with its ground state, Boltzmann resistivity and Eliashberg equations (8 atoms, 6×6×6 k-mesh, 2×2×2 q-mesh, 14×14×14 fine k- and q-mesh): 18 min on 60 vCPUs (Intel Xeon).", "Together these used 18 vCPU-hours."]}}